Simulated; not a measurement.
{"material": "amorphous Al₀.₇Si₀.₃O₀.₃₇N₀.₈₆ on GaN", "family": "amorphous insulators on GaN and silicon carbide", "design": {"channel": "GaN", "host": "Al", "guest": "Si", "share": 0.3, "nitrogen": 0.7}, "what": "one periodic stack of amorphous Al₀.₇Si₀.₃O₀.₃₇N₀.₈₆ and GaN(0001), with two interfaces", "formula": "Al45Ga120H18N179O26Si19", "method": "Quenched from the melt with the learned potential PET-MAD, and partly relaxed in r²SCAN with the channel's inner planes held. The barriers use this stack's line-up, HSE06 edges for the channel, and dielectric-dependent PBE0 edges for the vibrating glass. The channel is two mirrored halves, whose backs are capped with hydrogen and face each other across a gap.", "check_against_measurements": {"summary": "Barriers for holes were compared with 18 photoemission values from three groups, mostly of simple oxides on GaN. A change of insulator within one group's values was 0.63 eV off, against 1.03 eV for predicting no change, but among the metal oxides alone it was hardly better than predicting no change. Barriers for electrons failed the same check (1.6 eV off, no better than no change), and oxynitrides, the interface's own dipole and the other properties are unchecked.", "properties": {"barrier for holes": {"bar": "missed, with an error in a change of 0.63 eV, where 0.5 was allowed and predicting no change gives 1.03", "least_change_taken_as_resolved": "0.65 eV"}}, "failed": {"barrier for electrons": "an error in a change of 1.63 eV, against a bar of 0.50 and 1.60 for predicting no change"}}, "known_limit": "Against 12 measured cases on GaN and SiC, ten of this method's conduction edges were within about 0.8 eV, as often high as low. MgO's was about 3 eV too low, and that of an oxide of Al and Ti 1.5 eV too high. So a change in the barrier for electrons between insulators was no better than predicting none.", "caveats": ["By our own rule, a cell is partly crystallised if its cations' strongest Bragg peak is over half a perfect crystal's. Glassy ones have 0.15 to 0.4 of it, and some lie between.", "The hybrid's gaps of these glasses can miss those of real films by about 2 eV either way. Silica's is 9.9 eV against a measured 8.9 (Afanas'ev and Stesmans, 2000), and MgO's barriers on GaN are 2.3 eV for holes and 0.1 for electrons, against a measured 1.2 and 2.8 (Supardan and colleagues, 2019)."], "quench_ps": 13.8, "partly_crystallised": false, "strongest_bragg_peak_of_the_cations": 0.331, "barriers_ev": {"electrons": 2.554, "holes": -0.901}, "r2scan_gap_at_one_k_point_ev": 0.098, "largest_force_left_ev_angstrom": 0.031, "structure_from_learned_potential": {"lattice_angstrom": [[9.567, 5.524, 0.0], [-9.567, 5.524, 0.0], [0.0, 0.0, 47.513]], "sites_fractional": [["Ga", 0.9932, 0.493, 0.5953], ["Ga", 0.1595, 0.829, 0.5836], ["Ga", 0.9916, 0.0, 0.5889], ["Ga", 0.1574, 0.3299, 0.5905], ["Ga", 0.3294, 0.6702, 0.5943], ["Ga", 0.3243, 0.1655, 0.5886], ["Ga", 0.4886, 0.4979, 0.5893], ["Ga", 0.6641, 0.8275, 0.5892], ["Ga", 0.4988, 0.9976, 0.5895], ["Ga", 0.6632, 0.3312, 0.5905], ["Ga", 0.8206, 0.6588, 0.5904], ["Ga", 0.8288, 0.1644, 0.5934], ["N", 0.1595, 0.6616, 0.5787], ["N", 0.3282, 0.998, 0.5778], ["N", 0.1599, 0.1643, 0.5757], ["N", 0.3229, 0.5011, 0.5776], ["N", 0.4948, 0.8291, 0.5774], ["N", 0.4936, 0.3302, 0.5771], ["N", 0.6587, 0.6579, 0.5751], ["N", 0.8276, 0.0003, 0.5763], ["N", 0.6633, 0.1647, 0.577], ["N", 0.8324, 0.4985, 0.5779], ["N", 0.9911, 0.8293, 0.5786], ["N", 0.9922, 0.3314, 0.5779], ["Ga", 0.1659, 0.6627, 0.536], ["Ga", 0.3348, 0.0015, 0.5349], ["Ga", 0.1659, 0.1674, 0.5351], ["Ga", 0.3319, 0.5004, 0.5362], ["Ga", 0.4991, 0.8318, 0.5361], ["Ga", 0.5004, 0.334, 0.5357], ["Ga", 0.6657, 0.6655, 0.5349], ["Ga", 0.832, 0.001, 0.5357], ["Ga", 0.6677, 0.1669, 0.536], ["Ga", 0.8341, 0.4995, 0.5365], ["Ga", 0.9968, 0.8327, 0.5351], ["Ga", 0.9982, 0.3328, 0.5367], ["N", 0.0, 0.5, 0.5224], ["N", 0.1667, 0.8333, 0.5224], ["N", 0.0, 0.0, 0.5224], ["N", 0.1667, 0.3333, 0.5224], ["N", 0.3333, 0.6667, 0.5224], ["N", 0.3333, 0.1667, 0.5224], ["N", 0.5, 0.5, 0.5224], ["N", 0.6667, 0.8333, 0.5224], ["N", 0.5, 0.0, 0.5224], ["N", 0.6667, 0.3333, 0.5224], ["N", 0.8333, 0.6667, 0.5224], ["N", 0.8333, 0.1667, 0.5224], ["Ga", 0.0, 0.5, 0.4812], ["Ga", 0.1667, 0.8333, 0.4812], ["Ga", 0.0, 0.0, 0.4812], ["Ga", 0.1667, 0.3333, 0.4812], ["Ga", 0.3333, 0.6667, 0.4812], ["Ga", 0.3333, 0.1667, 0.4812], ["Ga", 0.5, 0.5, 0.4812], ["Ga", 0.6667, 0.8333, 0.4812], ["Ga", 0.5, 0.0, 0.4812], ["Ga", 0.6667, 0.3333, 0.4812], ["Ga", 0.8333, 0.6667, 0.4812], ["Ga", 0.8333, 0.1667, 0.4812], ["N", 0.1667, 0.6667, 0.4677], ["N", 0.3333, 1.0, 0.4677], ["N", 0.1667, 0.1667, 0.4677], ["N", 0.3333, 0.5, 0.4677], ["N", 0.5, 0.8333, 0.4677], ["N", 0.5, 0.3333, 0.4677], ["N", 0.6667, 0.6667, 0.4677], ["N", 0.8333, 1.0, 0.4677], ["N", 0.6667, 0.1667, 0.4677], ["N", 0.8333, 0.5, 0.4677], ["N", 0.0, 0.8333, 0.4677], ["N", 1.0, 0.3333, 0.4677], ["Ga", 0.1667, 0.6667, 0.4265], ["Ga", 0.3333, 1.0, 0.4265], ["Ga", 0.1667, 0.1667, 0.4265], ["Ga", 0.3333, 0.5, 0.4265], ["Ga", 0.5, 0.8333, 0.4265], ["Ga", 0.5, 0.3333, 0.4265], ["Ga", 0.6667, 0.6667, 0.4265], ["Ga", 0.8333, 1.0, 0.4265], ["Ga", 0.6667, 0.1667, 0.4265], ["Ga", 0.8333, 0.5, 0.4265], ["Ga", 0.0, 0.8333, 0.4265], ["Ga", 1.0, 0.3333, 0.4265], ["N", 0.0, 0.5, 0.4131], ["N", 0.1667, 0.8333, 0.4131], ["N", 0.0, 0.0, 0.4131], ["N", 0.1667, 0.3333, 0.4131], ["N", 0.3333, 0.6667, 0.4131], ["N", 0.3333, 0.1667, 0.4131], ["N", 0.5, 0.5, 0.4131], ["N", 0.6667, 0.8333, 0.4131], ["N", 0.5, 0.0, 0.4131], ["N", 0.6667, 0.3333, 0.4131], ["N", 0.8333, 0.6667, 0.4131], ["N", 0.8333, 0.1667, 0.4131], ["Ga", 0.0, 0.5, 0.3719], ["Ga", 0.1667, 0.8333, 0.3719], ["Ga", 0.0, 0.0, 0.3719], ["Ga", 0.1667, 0.3333, 0.3719], ["Ga", 0.3333, 0.6667, 0.3719], ["Ga", 0.3333, 0.1667, 0.3719], ["Ga", 0.5, 0.5, 0.3719], ["Ga", 0.6667, 0.8333, 0.3719], ["Ga", 0.5, 0.0, 0.3719], ["Ga", 0.6667, 0.3333, 0.3719], ["Ga", 0.8333, 0.6667, 0.3719], ["Ga", 0.8333, 0.1667, 0.3719], ["N", 0.1667, 0.6667, 0.3584], ["N", 0.3333, 1.0, 0.3584], ["N", 0.1667, 0.1667, 0.3584], ["N", 0.3333, 0.5, 0.3584], ["N", 0.5, 0.8333, 0.3584], ["N", 0.5, 0.3333, 0.3584], ["N", 0.6667, 0.6667, 0.3584], ["N", 0.8333, 1.0, 0.3584], ["N", 0.6667, 0.1667, 0.3584], ["N", 0.8333, 0.5, 0.3584], ["N", 0.0, 0.8333, 0.3584], ["N", 1.0, 0.3333, 0.3584], ["H", 0.3333, 1.0, 0.3369], ["H", 0.1667, 0.1667, 0.3369], ["H", 0.3333, 0.5, 0.3369], ["H", 0.5, 0.8333, 0.3369], ["H", 0.6667, 0.6667, 0.3369], ["H", 0.6667, 0.1667, 0.3369], ["H", 0.8333, 0.5, 0.3369], ["H", 0.0, 0.8333, 0.3369], ["H", 1.0, 0.3333, 0.3369], ["Ga", 0.0115, 0.5048, 0.0005], ["Ga", 0.179, 0.8365, 0.9996], ["Ga", 0.0088, 0.0037, 0.0012], ["Ga", 0.1805, 0.3411, 0.0009], ["Ga", 0.3437, 0.6683, 0.9996], ["Ga", 0.3432, 0.1722, 0.0019], ["Ga", 0.5163, 0.5013, 0.0023], ["Ga", 0.6746, 0.8324, 0.9986], ["Ga", 0.5115, 0.9988, 0.0002], ["Ga", 0.683, 0.3361, 0.9979], ["Ga", 0.8494, 0.6732, 0.0012], ["Ga", 0.8416, 0.1705, 0.0002], ["N", 0.1776, 0.6703, 0.0135], ["N", 0.3447, 0.0032, 0.0125], ["N", 0.1739, 0.1718, 0.0143], ["N", 0.3455, 0.5031, 0.014], ["N", 0.509, 0.832, 0.0137], ["N", 0.5141, 0.332, 0.014], ["N", 0.6813, 0.6729, 0.0142], ["N", 0.8392, 0.002, 0.0129], ["N", 0.6748, 0.1677, 0.0129], ["N", 0.8451, 0.504, 0.014], ["N", 0.0145, 0.8408, 0.0141], ["N", 0.0095, 0.3365, 0.0132], ["Ga", 0.168, 0.6672, 0.0547], ["Ga", 0.3346, 0.9999, 0.0545], ["Ga", 0.1672, 0.1675, 0.0553], ["Ga", 0.3347, 0.5007, 0.055], ["Ga", 0.5011, 0.8326, 0.0546], ["Ga", 0.5024, 0.3332, 0.0549], ["Ga", 0.6688, 0.6683, 0.055], ["Ga", 0.8333, 0.9998, 0.0545], ["Ga", 0.6674, 0.1674, 0.0544], ["Ga", 0.8342, 0.5002, 0.0548], ["Ga", 0.0018, 0.8341, 0.055], ["Ga", 0.0011, 0.3338, 0.0548], ["N", 0.0, 0.5, 0.0681], ["N", 0.1667, 0.8333, 0.0681], ["N", 0.0, 0.0, 0.0681], ["N", 0.1667, 0.3333, 0.0681], ["N", 0.3333, 0.6667, 0.0681], ["N", 0.3333, 0.1667, 0.0681], ["N", 0.5, 0.5, 0.0681], ["N", 0.6667, 0.8333, 0.0681], ["N", 0.5, 0.0, 0.0681], ["N", 0.6667, 0.3333, 0.0681], ["N", 0.8333, 0.6667, 0.0681], ["N", 0.8333, 0.1667, 0.0681], ["Ga", 0.0, 0.5, 0.1093], ["Ga", 0.1667, 0.8333, 0.1093], ["Ga", 0.0, 0.0, 0.1093], ["Ga", 0.1667, 0.3333, 0.1093], ["Ga", 0.3333, 0.6667, 0.1093], ["Ga", 0.3333, 0.1667, 0.1093], ["Ga", 0.5, 0.5, 0.1093], ["Ga", 0.6667, 0.8333, 0.1093], ["Ga", 0.5, 0.0, 0.1093], ["Ga", 0.6667, 0.3333, 0.1093], ["Ga", 0.8333, 0.6667, 0.1093], ["Ga", 0.8333, 0.1667, 0.1093], ["N", 0.1667, 0.6667, 0.1228], ["N", 0.3333, 1.0, 0.1228], ["N", 0.1667, 0.1667, 0.1228], ["N", 0.3333, 0.5, 0.1228], ["N", 0.5, 0.8333, 0.1228], ["N", 0.5, 0.3333, 0.1228], ["N", 0.6667, 0.6667, 0.1228], ["N", 0.8333, 1.0, 0.1228], ["N", 0.6667, 0.1667, 0.1228], ["N", 0.8333, 0.5, 0.1228], ["N", 0.0, 0.8333, 0.1228], ["N", 1.0, 0.3333, 0.1228], ["Ga", 0.1667, 0.6667, 0.164], ["Ga", 0.3333, 1.0, 0.164], ["Ga", 0.1667, 0.1667, 0.164], ["Ga", 0.3333, 0.5, 0.164], ["Ga", 0.5, 0.8333, 0.164], ["Ga", 0.5, 0.3333, 0.164], ["Ga", 0.6667, 0.6667, 0.164], ["Ga", 0.8333, 1.0, 0.164], ["Ga", 0.6667, 0.1667, 0.164], ["Ga", 0.8333, 0.5, 0.164], ["Ga", 0.0, 0.8333, 0.164], ["Ga", 1.0, 0.3333, 0.164], ["N", 0.0, 0.5, 0.1775], ["N", 0.1667, 0.8333, 0.1775], ["N", 0.0, 0.0, 0.1775], ["N", 0.1667, 0.3333, 0.1775], ["N", 0.3333, 0.6667, 0.1775], ["N", 0.3333, 0.1667, 0.1775], ["N", 0.5, 0.5, 0.1775], ["N", 0.6667, 0.8333, 0.1775], ["N", 0.5, 0.0, 0.1775], ["N", 0.6667, 0.3333, 0.1775], ["N", 0.8333, 0.6667, 0.1775], ["N", 0.8333, 0.1667, 0.1775], ["Ga", 0.0, 0.5, 0.2186], ["Ga", 0.1667, 0.8333, 0.2186], ["Ga", 0.0, 0.0, 0.2186], ["Ga", 0.1667, 0.3333, 0.2186], ["Ga", 0.3333, 0.6667, 0.2186], ["Ga", 0.3333, 0.1667, 0.2186], ["Ga", 0.5, 0.5, 0.2186], ["Ga", 0.6667, 0.8333, 0.2186], ["Ga", 0.5, 0.0, 0.2186], ["Ga", 0.6667, 0.3333, 0.2186], ["Ga", 0.8333, 0.6667, 0.2186], ["Ga", 0.8333, 0.1667, 0.2186], ["N", 0.1667, 0.6667, 0.2321], ["N", 0.3333, 1.0, 0.2321], ["N", 0.1667, 0.1667, 0.2321], ["N", 0.3333, 0.5, 0.2321], ["N", 0.5, 0.8333, 0.2321], ["N", 0.5, 0.3333, 0.2321], ["N", 0.6667, 0.6667, 0.2321], ["N", 0.8333, 1.0, 0.2321], ["N", 0.6667, 0.1667, 0.2321], ["N", 0.8333, 0.5, 0.2321], ["N", 0.0, 0.8333, 0.2321], ["N", 1.0, 0.3333, 0.2321], ["H", 0.3333, 1.0, 0.2536], ["H", 0.1667, 0.1667, 0.2536], ["H", 0.3333, 0.5, 0.2536], ["H", 0.5, 0.8333, 0.2536], ["H", 0.6667, 0.6667, 0.2536], ["H", 0.6667, 0.1667, 0.2536], ["H", 0.8333, 0.5, 0.2536], ["H", 0.0, 0.8333, 0.2536], ["H", 1.0, 0.3333, 0.2536], ["N", 0.1534, 0.3186, 0.6313], ["Al", 0.4501, 0.8517, 0.6525], ["Al", 0.666, 0.1275, 0.8183], ["N", 0.9101, 0.6193, 0.7476], ["Al", 0.3031, 0.4968, 0.6457], ["Si", 0.6749, 0.8134, 0.6891], ["N", 0.7345, 0.3655, 0.9587], ["N", 0.9064, 0.3556, 0.9086], ["Al", 0.5213, 0.2754, 0.849], ["O", 0.3149, 0.608, 0.7347], ["N", 0.431, 0.5174, 0.9157], ["N", 0.4929, 0.3318, 0.6783], ["N", 0.4926, 0.5624, 0.7633], ["N", 0.7103, 0.0227, 0.9043], ["Al", 0.8539, 0.8397, 0.946], ["Si", 0.4843, 0.6828, 0.7439], ["Si", 0.3735, 0.1182, 0.9049], ["O", 0.3076, 0.187, 0.629], ["Al", 0.5678, 0.5332, 0.7933], ["Si", 0.1928, 0.5144, 0.9456], ["N", 0.702, 0.8098, 0.6264], ["N", 0.0925, 0.6017, 0.8563], ["Al", 0.2783, 0.6551, 0.77], ["N", 0.0112, 0.0106, 0.9592], ["O", 0.813, 0.912, 0.7692], ["N", 0.4333, 0.6275, 0.8567], ["Si", 0.0399, 0.7139, 0.7732], ["Si", 0.0052, 0.0095, 0.6982], ["Al", 0.6879, 0.9998, 0.9438], ["N", 0.7619, 0.3309, 0.7352], ["Al", 0.9011, 0.2817, 0.7252], ["N", 0.1819, 0.8374, 0.9578], ["N", 0.5018, 0.4108, 0.867], ["O", 0.5292, 0.9661, 0.9616], ["N", 0.1812, 0.4738, 0.6757], ["Si", 0.3054, 0.2498, 0.807], ["Si", 0.0272, 0.6822, 0.9463], ["Al", 0.9906, 0.1872, 0.8285], ["Al", 0.8161, 0.4853, 0.6466], ["Al", 0.4058, 0.9255, 0.7635], ["N", 0.6314, 0.6526, 0.676], ["O", 0.8024, 0.4975, 0.6842], ["Al", 0.7716, 0.4801, 0.8172], ["N", 0.4052, 0.4207, 0.8148], ["Al", 0.3729, 0.8555, 0.9392], ["Al", 0.4362, 0.3947, 0.7464], ["N", 0.8543, 0.183, 0.9574], ["Al", 0.6446, 0.1498, 0.7474], ["N", 0.8189, 0.1545, 0.6345], ["N", 0.3411, 0.3862, 0.7144], ["N", 0.7587, 0.0905, 0.7317], ["O", 0.0254, 0.36, 0.8315], ["N", 0.891, 0.8892, 0.8215], ["Al", 0.9369, 0.6569, 0.7058], ["N", 0.6513, 0.3229, 0.6308], ["Al", 0.1419, 0.6064, 0.6601], ["Al", 0.0414, 0.5372, 0.8931], ["O", 0.4364, 0.785, 0.908], ["N", 0.4848, 0.5013, 0.6304], ["O", 0.7791, 0.6156, 0.6306], ["N", 0.1642, 0.8845, 0.8343], ["O", 0.0216, 0.075, 0.73], ["O", 0.0386, 0.8697, 0.7776], ["Al", 0.5329, 0.4922, 0.6975], ["Al", 0.533, 0.8033, 0.8413], ["N", 0.6146, 0.9094, 0.6715], ["Si", 0.0431, 0.7158, 0.8418], ["Al", 0.7362, 0.079, 0.6919], ["Al", 0.3501, 0.0009, 0.8411], ["N", 0.6134, 0.1579, 0.6831], ["N", 0.9805, 0.4829, 0.6364], ["N", 0.5332, 0.4982, 0.9632], ["O", 0.3101, 0.1763, 0.9632], ["N", 0.8123, 0.0925, 0.8131], ["Al", 0.0211, 0.1807, 0.9522], ["Si", 0.0874, 0.5224, 0.8241], ["O", 0.0061, 0.0308, 0.628], ["O", 0.0683, 0.3835, 0.7355], ["O", 0.9267, 0.1242, 0.8694], ["N", 0.3443, 0.6583, 0.9586], ["Si", 0.1488, 0.165, 0.6417], ["O", 0.624, 0.8168, 0.8109], ["Si", 0.747, 0.4666, 0.7499], ["Al", 0.6813, 0.921, 0.7479], ["Al", 0.6496, 0.1602, 0.6438], ["O", 0.4521, 0.291, 0.9171], ["Al", 0.5207, 0.2381, 0.7896], ["N", 0.8753, 0.6845, 0.9602], ["N", 0.3207, 0.6756, 0.6355], ["Al", 0.5192, 0.9562, 0.89], ["O", 0.2156, 0.5739, 0.8024], ["Si", 0.5345, 0.4564, 0.9003], ["O", 0.5057, 0.0014, 0.6288], ["Al", 0.3708, 0.6131, 0.8928], ["N", 0.6673, 0.4307, 0.7835], ["O", 0.4069, 0.1301, 0.8713], ["N", 0.6248, 0.7764, 0.723], ["N", 0.4238, 0.0068, 0.9151], ["N", 0.3975, 0.1681, 0.82], ["Al", 0.8681, 0.6857, 0.8964], ["O", 0.1931, 0.5371, 0.9104], ["O", 0.8965, 0.2512, 0.687], ["Si", 0.7849, 0.9331, 0.8035], ["N", 0.0004, 0.8545, 0.7114], ["N", 0.6103, 0.4431, 0.7278], ["Al", 0.3703, 0.3509, 0.9449], ["Si", 0.6477, 0.65, 0.6406], ["Al", 0.1797, 0.8764, 0.6952], ["N", 0.475, 0.0264, 0.7316], ["O", 0.712, 0.8128, 0.8632], ["N", 0.3075, 0.0625, 0.7022], ["Al", 0.2113, 0.4496, 0.7133], ["N", 0.2135, 0.7776, 0.7671], ["Al", 0.9945, 0.3239, 0.6541], ["N", 0.8966, 0.7006, 0.8587], ["N", 0.5625, 0.0986, 0.7839], ["N", 0.9785, 0.6083, 0.8086], ["Al", 0.1777, 0.0108, 0.9475], ["N", 0.0876, 0.698, 0.6838], ["N", 0.0334, 0.5131, 0.958], ["Al", 0.4878, 0.3315, 0.641], ["N", 0.1852, 0.3524, 0.9561], ["O", 0.8743, 0.8554, 0.9086], ["Al", 0.9665, 0.9172, 0.7482], ["N", 0.8459, 0.9585, 0.6831], ["N", 0.1324, 0.153, 0.814], ["Al", 0.8016, 0.9775, 0.6453], ["Al", 0.8166, 0.9496, 0.8858], ["N", 0.7004, 0.5509, 0.9111], ["N", 0.4875, 0.8136, 0.7644], ["N", 0.6882, 0.2997, 0.8342], ["Al", 0.5132, 0.6461, 0.9461], ["N", 0.0108, 0.6655, 0.9117], ["N", 0.1369, 0.1356, 0.6766], ["Si", 0.8655, 0.3488, 0.9439], ["Si", 0.486, 0.5161, 0.8434], ["Al", 0.3128, 0.2266, 0.6945], ["O", 0.3607, 0.8917, 0.6792], ["Si", 0.7913, 0.7498, 0.8416], ["Al", 0.7045, 0.5101, 0.9478], ["N", 0.5053, 0.9572, 0.8495], ["N", 0.6822, 0.8274, 0.9564], ["Si", 0.4491, 0.0407, 0.6973], ["N", 0.6643, 0.5974, 0.827], ["Al", 0.8411, 0.1964, 0.8891], ["Al", 0.6541, 0.3385, 0.6994], ["O", 0.212, 0.0653, 0.9129], ["O", 0.3733, 0.2557, 0.7726], ["Al", 0.0756, 0.9623, 0.8131]]}, "structure_after_r2scan": {"lattice_angstrom": [[9.567, 5.524, 0.0], [-9.567, 5.524, 0.0], [0.0, 0.0, 47.513]], "sites_fractional": [["Ga", 0.9893, 0.4909, 0.5955], ["Ga", 0.1576, 0.8284, 0.5844], ["Ga", 0.9909, 0.9995, 0.5891], ["Ga", 0.1552, 0.3292, 0.5906], ["Ga", 0.327, 0.6694, 0.5945], ["Ga", 0.3216, 0.1653, 0.5891], ["Ga", 0.4865, 0.4974, 0.5897], ["Ga", 0.6633, 0.8267, 0.5892], ["Ga", 0.4961, 0.9963, 0.5901], ["Ga", 0.6602, 0.3297, 0.5909], ["Ga", 0.8178, 0.6575, 0.5909], ["Ga", 0.8258, 0.1624, 0.5937], ["N", 0.1571, 0.6607, 0.5786], ["N", 0.3261, 0.9979, 0.5778], ["N", 0.1588, 0.1645, 0.5754], ["N", 0.3213, 0.5006, 0.5774], ["N", 0.4933, 0.8289, 0.5775], ["N", 0.4914, 0.3297, 0.5771], ["N", 0.657, 0.6569, 0.5751], ["N", 0.8265, 0.9995, 0.5762], ["N", 0.6605, 0.1634, 0.5771], ["N", 0.8294, 0.4975, 0.5779], ["N", 0.9887, 0.8276, 0.5783], ["N", 0.9895, 0.33, 0.5779], ["Ga", 0.1655, 0.6627, 0.5364], ["Ga", 0.3344, 0.0015, 0.5354], ["Ga", 0.1659, 0.1675, 0.5352], ["Ga", 0.3316, 0.5004, 0.5365], ["Ga", 0.4988, 0.8319, 0.5364], ["Ga", 0.5, 0.3339, 0.5361], ["Ga", 0.6655, 0.6653, 0.5352], ["Ga", 0.8321, 0.0012, 0.5359], ["Ga", 0.6674, 0.1668, 0.5364], ["Ga", 0.8337, 0.4994, 0.5368], ["Ga", 0.9965, 0.8325, 0.5355], ["Ga", 0.9978, 0.3326, 0.537], ["N", 0.0, 0.5, 0.5224], ["N", 0.1667, 0.8333, 0.5224], ["N", 0.0, 0.0, 0.5224], ["N", 0.1667, 0.3333, 0.5224], ["N", 0.3333, 0.6667, 0.5224], ["N", 0.3333, 0.1667, 0.5224], ["N", 0.5, 0.5, 0.5224], ["N", 0.6667, 0.8333, 0.5224], ["N", 0.5, 0.0, 0.5224], ["N", 0.6667, 0.3333, 0.5224], ["N", 0.8333, 0.6667, 0.5224], ["N", 0.8333, 0.1667, 0.5224], ["Ga", 0.0, 0.5, 0.4812], ["Ga", 0.1667, 0.8333, 0.4812], ["Ga", 0.0, 0.0, 0.4812], ["Ga", 0.1667, 0.3333, 0.4812], ["Ga", 0.3333, 0.6667, 0.4812], ["Ga", 0.3333, 0.1667, 0.4812], ["Ga", 0.5, 0.5, 0.4812], ["Ga", 0.6667, 0.8333, 0.4812], ["Ga", 0.5, 0.0, 0.4812], ["Ga", 0.6667, 0.3333, 0.4812], ["Ga", 0.8333, 0.6667, 0.4812], ["Ga", 0.8333, 0.1667, 0.4812], ["N", 0.1667, 0.6667, 0.4677], ["N", 0.3333, 1.0, 0.4677], ["N", 0.1667, 0.1667, 0.4677], ["N", 0.3333, 0.5, 0.4677], ["N", 0.5, 0.8333, 0.4677], ["N", 0.5, 0.3333, 0.4677], ["N", 0.6667, 0.6667, 0.4677], ["N", 0.8333, 1.0, 0.4677], ["N", 0.6667, 0.1667, 0.4677], ["N", 0.8333, 0.5, 0.4677], ["N", 0.0, 0.8333, 0.4677], ["N", 1.0, 0.3333, 0.4677], ["Ga", 0.1667, 0.6667, 0.4265], ["Ga", 0.3333, 1.0, 0.4265], ["Ga", 0.1667, 0.1667, 0.4265], ["Ga", 0.3333, 0.5, 0.4265], ["Ga", 0.5, 0.8333, 0.4265], ["Ga", 0.5, 0.3333, 0.4265], ["Ga", 0.6667, 0.6667, 0.4265], ["Ga", 0.8333, 1.0, 0.4265], ["Ga", 0.6667, 0.1667, 0.4265], ["Ga", 0.8333, 0.5, 0.4265], ["Ga", 0.0, 0.8333, 0.4265], ["Ga", 1.0, 0.3333, 0.4265], ["N", 0.0, 0.5, 0.4131], ["N", 0.1667, 0.8333, 0.4131], ["N", 0.0, 0.0, 0.4131], ["N", 0.1667, 0.3333, 0.4131], ["N", 0.3333, 0.6667, 0.4131], ["N", 0.3333, 0.1667, 0.4131], ["N", 0.5, 0.5, 0.4131], ["N", 0.6667, 0.8333, 0.4131], ["N", 0.5, 0.0, 0.4131], ["N", 0.6667, 0.3333, 0.4131], ["N", 0.8333, 0.6667, 0.4131], ["N", 0.8333, 0.1667, 0.4131], ["Ga", 0.0, 0.5, 0.3719], ["Ga", 0.1667, 0.8333, 0.3719], ["Ga", 0.0, 0.0, 0.3719], ["Ga", 0.1667, 0.3333, 0.3719], ["Ga", 0.3333, 0.6667, 0.3719], ["Ga", 0.3333, 0.1667, 0.3719], ["Ga", 0.5, 0.5, 0.3719], ["Ga", 0.6667, 0.8333, 0.3719], ["Ga", 0.5, 0.0, 0.3719], ["Ga", 0.6667, 0.3333, 0.3719], ["Ga", 0.8333, 0.6667, 0.3719], ["Ga", 0.8333, 0.1667, 0.3719], ["N", 0.1667, 0.6667, 0.3584], ["N", 0.3333, 1.0, 0.3584], ["N", 0.1667, 0.1667, 0.3584], ["N", 0.3333, 0.5, 0.3584], ["N", 0.5, 0.8333, 0.3584], ["N", 0.5, 0.3333, 0.3584], ["N", 0.6667, 0.6667, 0.3584], ["N", 0.8333, 1.0, 0.3584], ["N", 0.6667, 0.1667, 0.3584], ["N", 0.8333, 0.5, 0.3584], ["N", 0.0, 0.8333, 0.3584], ["N", 1.0, 0.3333, 0.3584], ["H", 0.3333, 1.0, 0.3369], ["H", 0.1667, 0.1667, 0.3369], ["H", 0.3333, 0.5, 0.3369], ["H", 0.5, 0.8333, 0.3369], ["H", 0.6667, 0.6667, 0.3369], ["H", 0.6667, 0.1667, 0.3369], ["H", 0.8333, 0.5, 0.3369], ["H", 0.0, 0.8333, 0.3369], ["H", 1.0, 0.3333, 0.3369], ["Ga", 0.0088, 0.5053, 0.0], ["Ga", 0.176, 0.8369, 0.9992], ["Ga", 0.0063, 0.0046, 0.0008], ["Ga", 0.1781, 0.3417, 0.0003], ["Ga", 0.3407, 0.669, 0.9994], ["Ga", 0.3411, 0.1732, 0.0015], ["Ga", 0.5137, 0.5022, 0.0019], ["Ga", 0.6718, 0.8335, 0.9982], ["Ga", 0.5091, 0.9993, 0.9999], ["Ga", 0.6804, 0.337, 0.9974], ["Ga", 0.8465, 0.6738, 0.0008], ["Ga", 0.8391, 0.1715, 0.9996], ["N", 0.1748, 0.6709, 0.0134], ["N", 0.3425, 0.0038, 0.0123], ["N", 0.1718, 0.1727, 0.0141], ["N", 0.3429, 0.5035, 0.0139], ["N", 0.5065, 0.8325, 0.0137], ["N", 0.5121, 0.3329, 0.0138], ["N", 0.6791, 0.6738, 0.0141], ["N", 0.837, 0.0031, 0.0128], ["N", 0.6728, 0.1686, 0.0127], ["N", 0.843, 0.5048, 0.0138], ["N", 0.0122, 0.8416, 0.0139], ["N", 0.0075, 0.3373, 0.013], ["Ga", 0.1677, 0.6673, 0.0545], ["Ga", 0.3344, 0.0, 0.0543], ["Ga", 0.1669, 0.1676, 0.0551], ["Ga", 0.3343, 0.5006, 0.0548], ["Ga", 0.5009, 0.8327, 0.0545], ["Ga", 0.5023, 0.3332, 0.0547], ["Ga", 0.6687, 0.6685, 0.0548], ["Ga", 0.8329, 0.9999, 0.0543], ["Ga", 0.6673, 0.1675, 0.0543], ["Ga", 0.8341, 0.5004, 0.0546], ["Ga", 0.0016, 0.8342, 0.0549], ["Ga", 0.0009, 0.3339, 0.0546], ["N", 0.0, 0.5, 0.0681], ["N", 0.1667, 0.8333, 0.0681], ["N", 0.0, 0.0, 0.0681], ["N", 0.1667, 0.3333, 0.0681], ["N", 0.3333, 0.6667, 0.0681], ["N", 0.3333, 0.1667, 0.0681], ["N", 0.5, 0.5, 0.0681], ["N", 0.6667, 0.8333, 0.0681], ["N", 0.5, 0.0, 0.0681], ["N", 0.6667, 0.3333, 0.0681], ["N", 0.8333, 0.6667, 0.0681], ["N", 0.8333, 0.1667, 0.0681], ["Ga", 0.0, 0.5, 0.1093], ["Ga", 0.1667, 0.8333, 0.1093], ["Ga", 0.0, 0.0, 0.1093], ["Ga", 0.1667, 0.3333, 0.1093], ["Ga", 0.3333, 0.6667, 0.1093], ["Ga", 0.3333, 0.1667, 0.1093], ["Ga", 0.5, 0.5, 0.1093], ["Ga", 0.6667, 0.8333, 0.1093], ["Ga", 0.5, 0.0, 0.1093], ["Ga", 0.6667, 0.3333, 0.1093], ["Ga", 0.8333, 0.6667, 0.1093], ["Ga", 0.8333, 0.1667, 0.1093], ["N", 0.1667, 0.6667, 0.1228], ["N", 0.3333, 1.0, 0.1228], ["N", 0.1667, 0.1667, 0.1228], ["N", 0.3333, 0.5, 0.1228], ["N", 0.5, 0.8333, 0.1228], ["N", 0.5, 0.3333, 0.1228], ["N", 0.6667, 0.6667, 0.1228], ["N", 0.8333, 1.0, 0.1228], ["N", 0.6667, 0.1667, 0.1228], ["N", 0.8333, 0.5, 0.1228], ["N", 0.0, 0.8333, 0.1228], ["N", 1.0, 0.3333, 0.1228], ["Ga", 0.1667, 0.6667, 0.164], ["Ga", 0.3333, 1.0, 0.164], ["Ga", 0.1667, 0.1667, 0.164], ["Ga", 0.3333, 0.5, 0.164], ["Ga", 0.5, 0.8333, 0.164], ["Ga", 0.5, 0.3333, 0.164], ["Ga", 0.6667, 0.6667, 0.164], ["Ga", 0.8333, 1.0, 0.164], ["Ga", 0.6667, 0.1667, 0.164], ["Ga", 0.8333, 0.5, 0.164], ["Ga", 0.0, 0.8333, 0.164], ["Ga", 1.0, 0.3333, 0.164], ["N", 0.0, 0.5, 0.1775], ["N", 0.1667, 0.8333, 0.1775], ["N", 0.0, 0.0, 0.1775], ["N", 0.1667, 0.3333, 0.1775], ["N", 0.3333, 0.6667, 0.1775], ["N", 0.3333, 0.1667, 0.1775], ["N", 0.5, 0.5, 0.1775], ["N", 0.6667, 0.8333, 0.1775], ["N", 0.5, 0.0, 0.1775], ["N", 0.6667, 0.3333, 0.1775], ["N", 0.8333, 0.6667, 0.1775], ["N", 0.8333, 0.1667, 0.1775], ["Ga", 0.0, 0.5, 0.2186], ["Ga", 0.1667, 0.8333, 0.2186], ["Ga", 0.0, 0.0, 0.2186], ["Ga", 0.1667, 0.3333, 0.2186], ["Ga", 0.3333, 0.6667, 0.2186], ["Ga", 0.3333, 0.1667, 0.2186], ["Ga", 0.5, 0.5, 0.2186], ["Ga", 0.6667, 0.8333, 0.2186], ["Ga", 0.5, 0.0, 0.2186], ["Ga", 0.6667, 0.3333, 0.2186], ["Ga", 0.8333, 0.6667, 0.2186], ["Ga", 0.8333, 0.1667, 0.2186], ["N", 0.1667, 0.6667, 0.2321], ["N", 0.3333, 1.0, 0.2321], ["N", 0.1667, 0.1667, 0.2321], ["N", 0.3333, 0.5, 0.2321], ["N", 0.5, 0.8333, 0.2321], ["N", 0.5, 0.3333, 0.2321], ["N", 0.6667, 0.6667, 0.2321], ["N", 0.8333, 1.0, 0.2321], ["N", 0.6667, 0.1667, 0.2321], ["N", 0.8333, 0.5, 0.2321], ["N", 0.0, 0.8333, 0.2321], ["N", 1.0, 0.3333, 0.2321], ["H", 0.3333, 1.0, 0.2536], ["H", 0.1667, 0.1667, 0.2536], ["H", 0.3333, 0.5, 0.2536], ["H", 0.5, 0.8333, 0.2536], ["H", 0.6667, 0.6667, 0.2536], ["H", 0.6667, 0.1667, 0.2536], ["H", 0.8333, 0.5, 0.2536], ["H", 0.0, 0.8333, 0.2536], ["H", 1.0, 0.3333, 0.2536], ["N", 0.1496, 0.3192, 0.6309], ["Al", 0.4389, 0.8488, 0.6537], ["Al", 0.6594, 0.131, 0.8185], ["N", 0.8996, 0.6181, 0.7474], ["Al", 0.2952, 0.4957, 0.6464], ["Si", 0.6674, 0.8118, 0.6901], ["N", 0.7295, 0.3668, 0.9581], ["N", 0.8994, 0.3572, 0.908], ["Al", 0.5136, 0.2773, 0.8489], ["O", 0.3045, 0.6057, 0.735], ["N", 0.4237, 0.5202, 0.9157], ["N", 0.4852, 0.3308, 0.6786], ["N", 0.4853, 0.5611, 0.7635], ["N", 0.7023, 0.027, 0.9037], ["Al", 0.8485, 0.8415, 0.9455], ["Si", 0.4733, 0.6804, 0.7447], ["Si", 0.3667, 0.1216, 0.9047], ["O", 0.3053, 0.1903, 0.6289], ["Al", 0.5587, 0.5309, 0.7934], ["Si", 0.1877, 0.5163, 0.9453], ["N", 0.7008, 0.808, 0.6262], ["N", 0.0847, 0.6048, 0.8561], ["Al", 0.2692, 0.6605, 0.7697], ["N", 0.0067, 0.0119, 0.959], ["O", 0.803, 0.9134, 0.7692], ["N", 0.4243, 0.6292, 0.8567], ["Si", 0.0297, 0.7152, 0.7726], ["Si", 0.997, 0.0118, 0.6984], ["Al", 0.6818, 0.0026, 0.943], ["N", 0.7527, 0.3296, 0.7354], ["Al", 0.8902, 0.2793, 0.7258], ["N", 0.1766, 0.8381, 0.9574], ["N", 0.4894, 0.4104, 0.8669], ["O", 0.524, 0.967, 0.9615], ["N", 0.1701, 0.4709, 0.6758], ["Si", 0.2959, 0.251, 0.8071], ["Si", 0.0208, 0.6831, 0.9459], ["Al", 0.9837, 0.1908, 0.8278], ["Al", 0.8109, 0.483, 0.6475], ["Al", 0.3959, 0.9276, 0.763], ["N", 0.6254, 0.6517, 0.6764], ["O", 0.7921, 0.4929, 0.6846], ["Al", 0.7625, 0.477, 0.8175], ["N", 0.395, 0.4214, 0.8149], ["Al", 0.3673, 0.8586, 0.9388], ["Al", 0.4262, 0.3944, 0.7463], ["N", 0.85, 0.1844, 0.9571], ["Al", 0.6349, 0.149, 0.7479], ["N", 0.8097, 0.1499, 0.6342], ["N", 0.3336, 0.3872, 0.7139], ["N", 0.7486, 0.0889, 0.7323], ["O", 0.0159, 0.3624, 0.8315], ["N", 0.881, 0.8897, 0.8213], ["Al", 0.9258, 0.6559, 0.7058], ["N", 0.6451, 0.3206, 0.6309], ["Al", 0.1312, 0.6039, 0.6605], ["Al", 0.0336, 0.539, 0.8925], ["O", 0.4271, 0.7882, 0.908], ["N", 0.4812, 0.5013, 0.6304], ["O", 0.7734, 0.6123, 0.6306], ["N", 0.1555, 0.8859, 0.8337], ["O", 0.0171, 0.0776, 0.7302], ["O", 0.0265, 0.8692, 0.7774], ["Al", 0.5246, 0.4901, 0.6978], ["Al", 0.5267, 0.8058, 0.8416], ["N", 0.6076, 0.9056, 0.6707], ["Si", 0.0339, 0.7181, 0.8417], ["Al", 0.7236, 0.0761, 0.6932], ["Al", 0.3413, 0.002, 0.8406], ["N", 0.6008, 0.1528, 0.6834], ["N", 0.9731, 0.4783, 0.6362], ["N", 0.5287, 0.4998, 0.9629], ["O", 0.3065, 0.1783, 0.9631], ["N", 0.8051, 0.0962, 0.813], ["Al", 0.0163, 0.1814, 0.9511], ["Si", 0.0772, 0.5247, 0.8237], ["O", 0.0139, 0.0291, 0.6271], ["O", 0.0579, 0.3824, 0.7354], ["O", 0.92, 0.1266, 0.8693], ["N", 0.3389, 0.6595, 0.9585], ["Si", 0.1442, 0.1657, 0.6419], ["O", 0.6152, 0.8212, 0.8109], ["Si", 0.7368, 0.4645, 0.7502], ["Al", 0.6675, 0.9191, 0.7485], ["Al", 0.6407, 0.1576, 0.6448], ["O", 0.4447, 0.2941, 0.9169], ["Al", 0.5062, 0.2344, 0.7885], ["N", 0.8697, 0.6858, 0.96], ["N", 0.3137, 0.6738, 0.6354], ["Al", 0.5101, 0.9599, 0.8897], ["O", 0.2034, 0.5748, 0.8017], ["Si", 0.5269, 0.4595, 0.8998], ["O", 0.4969, 0.9982, 0.6292], ["Al", 0.3634, 0.6162, 0.8925], ["N", 0.657, 0.4275, 0.784], ["O", 0.3987, 0.1311, 0.8712], ["N", 0.6127, 0.775, 0.7233], ["N", 0.4173, 0.0113, 0.9156], ["N", 0.3899, 0.1705, 0.82], ["Al", 0.8602, 0.6882, 0.896], ["O", 0.186, 0.5389, 0.9105], ["O", 0.8842, 0.2484, 0.6873], ["Si", 0.7763, 0.936, 0.8036], ["N", 0.989, 0.8537, 0.7114], ["N", 0.6007, 0.441, 0.7281], ["Al", 0.3649, 0.3535, 0.9445], ["Si", 0.6435, 0.6492, 0.6412], ["Al", 0.1654, 0.8744, 0.694], ["N", 0.4642, 0.0373, 0.7326], ["O", 0.7024, 0.815, 0.8631], ["N", 0.292, 0.0575, 0.6972], ["Al", 0.2022, 0.4479, 0.7138], ["N", 0.2026, 0.7803, 0.7661], ["Al", 0.9902, 0.3208, 0.6556], ["N", 0.8885, 0.704, 0.8586], ["N", 0.555, 0.0994, 0.7846], ["N", 0.9682, 0.608, 0.8088], ["Al", 0.1741, 0.013, 0.9472], ["N", 0.0709, 0.6983, 0.6814], ["N", 0.0286, 0.5142, 0.9577], ["Al", 0.4833, 0.3313, 0.6417], ["N", 0.1801, 0.3537, 0.9558], ["O", 0.867, 0.8583, 0.9084], ["Al", 0.9561, 0.9186, 0.7481], ["N", 0.8363, 0.959, 0.6838], ["N", 0.1224, 0.1538, 0.8134], ["Al", 0.7774, 0.9708, 0.647], ["Al", 0.8096, 0.953, 0.8852], ["N", 0.6928, 0.5532, 0.9108], ["N", 0.4738, 0.8121, 0.7643], ["N", 0.6847, 0.3012, 0.8364], ["Al", 0.508, 0.648, 0.9458], ["N", 0.0017, 0.6657, 0.9116], ["N", 0.1234, 0.1434, 0.6766], ["Si", 0.8607, 0.3499, 0.9432], ["Si", 0.4763, 0.5175, 0.8433], ["Al", 0.3022, 0.2248, 0.6942], ["O", 0.3538, 0.8819, 0.6816], ["Si", 0.7815, 0.751, 0.8414], ["Al", 0.699, 0.5117, 0.9472], ["N", 0.4948, 0.9574, 0.8497], ["N", 0.6774, 0.8295, 0.9561], ["Si", 0.4343, 0.0377, 0.6982], ["N", 0.6541, 0.5978, 0.8271], ["Al", 0.8313, 0.2004, 0.8873], ["Al", 0.6428, 0.334, 0.7004], ["O", 0.2047, 0.0688, 0.9127], ["O", 0.3624, 0.2554, 0.7725], ["Al", 0.0652, 0.9633, 0.8128]]}, "definitions": "The barrier for holes is the channel's valence edge less the insulator's, and that for electrons is the insulator's conduction edge less the channel's. By our own rule, the glass's valence edge passes over one filled level for every 20 anions, which in oxides usually puts it 0.2 to 0.7 eV under the highest, and with nitrogen can put it further. Its conduction edge passes over up to as many empty levels that are spread over fewer than ten atoms.", "run_times": ["r²SCAN and HSE06 on the channel's crystal (4 atoms): 11 s on 16 vCPUs (Intel Xeon).", "melt, quench and vibrations of the glass with PET-MAD, 6 runs (133 atoms): 2,437 to 2,670 s each on 4 vCPUs (AMD EPYC).", "r²SCAN relaxation of the glass in the DFT code, 6 runs (133 atoms): 77 to 305 s each on 16 vCPUs (AMD EPYC, Intel Xeon).", "levels of the glass in the DFT code, once with HSE06 and twice with dielectric-dependent PBE0, 6 runs (133 atoms): 147 to 272 s each on 16 vCPUs (AMD EPYC, Intel Xeon).", "melt and quench of the insulator on the channel with PET-MAD, 10 runs (317 atoms): 790 to 1,867 s each on 16 vCPUs (AMD EPYC, Intel Xeon).", "r²SCAN relaxation of the stack in the DFT code, 10 runs (407 atoms): 288 to 998 s each on 16 vCPUs (AMD EPYC, Intel Xeon)."]}